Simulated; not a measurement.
{"formula": "Ba2CaF6", "space_group": "Immm", "property": "point defect", "of": {"defect": "O on F's site", "site": ["F", "8l", 0, 0.2347, 0.1536]}, "method": {"name": "HSE06 supercell at one k-point, with the atoms held where r²SCAN left them after a search in PBEsol, and corrected for its size", "program": "VASP 6.6.1, with our DFT code for the band gap and the permittivities, and pydefect 0.10.1 for the correction"}, "notes": ["The remaining notes are on the crystal's structure and ground state.", "The gap of a halide in r²SCAN is typically 25 to 35% too narrow, by our tests."], "caution": "Some of these results are doubtful; see the notes after them.", "values": {"stable_charges": null, "transition_levels": null}, "structure": {"cell": {"a": 4.219, "b": 5.993, "c": 12.493}, "sites": [["Ba", "4i", 0, 0, 0.3368], ["Ca", "2a", 0, 0, 0], ["F", "4h", 0, 0.278, 0.5], ["F", "8l", 0, 0.2347, 0.1536]], "relaxed_in": "r²SCAN", "starting_structure": "a calculated one from the Alexandria database"}, "ground_state": {"method": "r²SCAN", "program": "our DFT code", "energy_above_hull_meV_per_atom": 43, "magnetic_order": "none"}, "notes_on_the_results": {"notes": ["Charges from +3 to −1 were calculated, in a supercell of 72 atoms whose images lie 10.3 Å apart. There, at one mean-value k-point, away from Γ, VASP relaxed 17 defect structures with PBEsol, and then, with r²SCAN, the best at each charge that the defect held. A relaxation stops, often at its first step in the second functional, once it is predicted to gain under 4 meV more in the first or 8 meV in the second, and that gain is counted. One that runs out of steps may have up to 50 meV left. The size correction (after Kumagai and Oba) uses a static permittivity of 7.6 to 11.1 by axis. Of two sites it is on the one that is lowest at a charge of −1, by 0.06 eV in PBEsol. Its other charges were started only there, and on another site its levels may differ.", "VASP then ran HSE06 on five of the defect's structures and on the perfect cell, with the atoms held. Those are the states that were stable in r²SCAN or might become so, and the hybrid hasn't tested any other charge. The valence-band top is the perfect cell's highest level, moved by r²SCAN's step from its k-point to the true top, and the gap of 8.7 eV is HSE06's by our DFT code.", "Its levels in HSE06 aren't settled, since not every run finished soundly.", "Counting from the valence-band top, the study from r²SCAN's energies, in the same gap, has (+3/+2) at 0.07 eV; (+2/+1) at 0.87 eV; (+1/0) at 2.22 eV; (0/−1) at 4.07 eV.", "These further numbers aren't settled. By HSE06's own states, at +2, +1, 0 and −1, (+2/+1) lies 0.19 eV above the valence-band top, (+1/0) lies 2.34 eV above the valence-band top and (0/−1) lies 4.16 eV above the valence-band top."], "on_the_method": {"known_error": "Only two deep acceptors' levels were checked, which were 0.06 and 0.13 eV deeper than measured."}}, "run_times": {"this_property": ["Our DFT code, r²SCAN single point (9 atoms, 64 k-points): 6 s on 4 vCPUs (Intel Xeon).", "Our DFT code, HSE06 single point with band energies (9 atoms, 48 k-points, bands at 5 k-points): 29 s on 16 vCPUs (AMD EPYC).", "Our DFT code, r²SCAN single point with band energies (9 atoms, 135 k-points, bands at 4 k-points): 9 s on 4 vCPUs (Intel Xeon).", "Our DFT code, r²SCAN DFPT Γ-point phonons, permittivity and Born charges with their ground state (9 atoms, 64 k-points, further k-points of its own for the field's response): 17 s on 16 vCPUs (AMD EPYC).", "pydefect, finite-size charge corrections, 21 runs: 2 to 3 s each on 4 vCPUs, summing to 49 s.", "Its runs, timed or not, include those on the perfect crystal, and the semilocal search for the defect's structures."]}}